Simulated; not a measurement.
{"formula": "LiCaTa2O6F", "space_group": "Imma", "property": "relaxed structure and formation energy", "method": {"name": "r²SCAN", "program": "dft", "known_error": "On oxides and halides in our tests, it missed measured formation enthalpies by 0.07 eV per atom and volumes by 1% on average. Its competing phases and elements may have used any of our builds. Put on one zero, their energies agreed within 0.13 meV per atom in nine of ten, but about one magnetic run in fifty ended in another state."}, "notes": ["A learned potential took the relaxation's first steps, and DFT finished it. No distortion of lower symmetry was looked for, except any that an order of spins or orbitals brings, so the crystal may be unstable against one.", "The values with spin–orbit coupling rest on a further run, with no atom moved. All the others leave it out.", "The hull is built from a list of measured and predicted phases of these elements, in the same method. Most of those were relaxed by a learned potential and then loosely by DFT, which in a few left the potential's cell as it was.", "In our tests the cohesive energies of 22 transition metals missed by 0.4 eV per atom on average, and a compound carries its elements' errors in proportion.", "A label such as Ta1 counts that element's sites, in the structure's order.", "Our list of phases has no other structure of this formula, so none was compared.", "The relaxed crystal is itself among the listed phases, one from the Materials Project.", "In a wide-gap oxide of Ti, V, Nb, Ta, Mo or W, the gap in r²SCAN is typically 0 to 15% below the measured edge of absorption, by our tests."], "structure": {"cell": {"a": 7.282, "b": 7.383, "c": 10.339}, "sites": [["Li", "4c", 0.25, 0.25, 0.25], ["Ca", "4a", 0, 0, 0], ["Ta", "4b", 0, 0, 0.5], ["Ta", "4d", 0.25, 0.25, 0.75], ["O", "4e", 0, 0.25, 0.4349], ["O", "4e", 0, 0.25, 0.8244], ["O", "16j", 0.1979, 0.058, 0.6237], ["F", "4e", 0, 0.25, 0.1316]], "relaxed_in": "r²SCAN", "before_relaxation": {"source": "a calculated one from the Materials Project", "space_group": "Imma", "cell": {"a": 7.353, "b": 7.458, "c": 10.442}, "sites": [["Li", "4c", 0.25, 0.25, 0.25], ["Ca", "4a", 0, 0, 0], ["Ta", "4b", 0, 0, 0.5], ["Ta", "4d", 0.25, 0.25, 0.75], ["O", "4e", 0, 0.25, 0.4351], ["O", "4e", 0, 0.25, 0.8238], ["O", "16j", 0.1975, 0.0584, 0.6236], ["F", "4e", 0, 0.25, 0.1304]]}}, "values": {"formation_energy_eV_per_atom": -3.229, "energy_above_hull_meV_per_atom": 40, "cohesive_energy_eV_per_atom": 6.64, "band_gap_eV": 4.26, "gap_is_direct": false, "least_direct_gap_eV": 4.59, "density_g_per_cm3": 6.26, "volume_Å3_per_atom": 12.63, "magnetic_order": "none", "formation_energy_with_spin_orbit_eV_per_atom": -3.227, "band_gap_with_spin_orbit_eV": 4.18, "least_direct_gap_with_spin_orbit_eV": 4.42, "dimensions_of_bonding": 3, "is_polar": false, "nearest_neighbours_Å": {"Ta–O": 1.96, "Li–F": 2.19, "Ca–F": 2.29}, "neighbours": {"Li": "2 F at 2.19 Å (180° apart) and 6 O (2 at 2.64 and 4 at 2.65 Å)", "Ca": "2 F at 2.29 Å (180° apart) and 6 O (4 at 2.58 and 2 at 2.59 Å)", "Ta1 and Ta2": "6 O at 1.96 to 1.98 Å [TaO₆ octahedron, angles 85 to 95°]", "O1": "2 Ta at 1.96 Å (140° apart) and 2 Li at 2.64 Å", "O2": "2 Ta at 1.98 Å (134° apart) and 2 Ca at 2.59 Å", "O3": "2 Ta at 1.96 and 1.97 Å (137° apart), 1 Ca at 2.58 Å and 1 Li at 2.65 Å", "F": "2 Li at 2.19 Å and 2 Ca at 2.29 Å"}, "shortest_distances_of_other_pairs_Å": {"Li–Li": 3.64, "Ca–Ta": 3.64, "Ta–Ta": 3.64, "Li–Ca": 3.66, "Li–Ta": 3.66, "Ca–Ca": 3.69}, "lowest_mixture_of_other_formulas": [{"formula": "CaTa2O6", "space_group": "Pnma", "share_of_atoms": 0.818, "formation_energy_eV_per_atom": -3.29, "structure_is_from": "the Materials Project"}, {"formula": "LiF", "space_group": "Fm-3m", "share_of_atoms": 0.182, "formation_energy_eV_per_atom": -3.171, "structure_is_from": "the Materials Project"}], "energy_above_that_mixture_meV_per_atom": 40}, "notes_on_the_results": {"notes": ["Through its 6 O and 2 F, Li shares edges with 2 Li, 4 Ca and 6 Ta. Through its 6 O and 2 F, Ca shares edges with 4 Li, 2 Ca and 6 Ta. Through its 6 O, Ta1 shares edges with 4 Li and 2 Ca, and corners with 6 Ta (Ta–O–Ta 137 to 140°). Through its 6 O, Ta2 shares edges with 2 Li and 4 Ca, and corners with 6 Ta (Ta–O–Ta 134 to 137°).", "The formation energy is relative to bcc Li, fcc Ca, bcc Ta, O₂ molecules and F₂ molecules.", "No moments survive from a start with parallel spins.", "The band gap is indirect, from a point near k = (0, 0.21, 1) to Γ. The least direct gap lies at Γ. Here k is in the reciprocal axes of the conventional cell."]}, "run_times": {"relaxation_and_ground_state": ["The learned potential PET-MAD, first guess at the structure, which DFT may not use (22 atoms): 10 s on 4 vCPUs (Intel Xeon).", "r²SCAN single point, 3 runs (22 atoms): from 9 s (3×3×3 k-mesh) to 20 s (5×5×5 k-mesh) on 4 vCPUs (Intel Xeon), summing to 45 s.", "r²SCAN relaxation (22 atoms, 45 k-points, 5 steps): 19 s on 4 vCPUs (Intel Xeon 6975P-C).", "r²SCAN single point with band energies, 3 runs (22 atoms, 45 k-points): from 11 s (bands at 15 k-points) to 26 s (bands at 55 k-points) on 4 vCPUs, summing to 56 s.", "r²SCAN+SOC single point with band energies (22 atoms, 3×3×3 k-mesh, bands at 12 k-points): 62 s on 4 vCPUs (Intel Xeon Platinum 8175M).", "Together these used 13 vCPU-minutes."]}}